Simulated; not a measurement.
{"formula": "BaHo4Si5O17", "space_group": "P2_1/m", "property": "electric field gradients and quadrupole couplings", "method": {"name": "r²SCAN", "program": "our DFT code", "known_error": "In our tests on 74 crystals, 83 quadrupole couplings of various elements lay typically 10% from the measured ones, and within 25% four times in five, though small ones can be far off."}, "notes": ["The gradients are for atoms at rest. Vzz is the tensor's principal value of largest size. A coupling is the size of eQVzz/h, for the isotope's tabulated quadrupole moment Q (Stone, IAEA, INDC(NDS)-0833, 2021). A site's number counts its element's sites in the structure's order.", "Any hyperfine field from the 4f moments of Ho is left out.", "The remaining notes are on the crystal's structure and ground state.", "Ho is calculated as trivalent, with its 4f electrons held in the core, so their moment and levels are left out. Its PAW file is pslibrary's, regenerated with an added f projector that was set by agreement with VASP.", "The gap in r²SCAN is usually too narrow, but the 4f levels that are left out, above all Pr's and Tb's, can really lie inside a wide gap, and make the real one narrower still."], "caution": "Some of these results are doubtful; see the notes after them.", "structure": {"cell": {"a": 5.508, "b": 19.752, "c": 6.855, "beta": 106.71}, "sites": [["Ba", "2e", 0.2413, 0.25, 0.3108], ["Ho", "4f", 0.302, 0.0386, 0.6183], ["Ho", "4f", 0.3539, 0.6587, 0.0205], ["Si", "2e", 0.064, 0.25, 0.7797], ["Si", "4f", 0.1969, 0.0611, 0.0953], ["Si", "4f", 0.2291, 0.6353, 0.4942], ["O", "2a", 0, 0, 0], ["O", "2e", 0.3573, 0.25, 0.9186], ["O", "2e", 0.8636, 0.25, 0.9123], ["O", "4f", 0.0188, 0.1835, 0.6292], ["O", "4f", 0.0415, 0.1287, 0.113], ["O", "4f", 0.1024, 0.563, 0.5198], ["O", "4f", 0.3637, 0.6732, 0.7053], ["O", "4f", 0.3707, 0.0734, 0.9402], ["O", "4f", 0.3752, 0.0347, 0.3142], ["O", "4f", 0.4206, 0.629, 0.3521]], "relaxed_in": "r²SCAN", "starting_structure": "a calculated one from the Materials Project"}, "values": {"sites": {"Ba": {"Vzz_1e21_V_per_m2": 9.67, "asymmetry": 0.36, "isotope": "137Ba", "quadrupole_coupling_size_MHz": 55.2, "highest_NQR_line_MHz": 28.2}, "Ho1": {"Vzz_1e21_V_per_m2": null}, "Ho2": {"Vzz_1e21_V_per_m2": null}, "Si1": {"Vzz_1e21_V_per_m2": 1.71, "asymmetry": 0.96}, "Si2": {"Vzz_1e21_V_per_m2": 2.08, "asymmetry": 0.92}, "Si3": {"Vzz_1e21_V_per_m2": 3.39, "asymmetry": 0.43}, "O1": {"Vzz_1e21_V_per_m2": 9.07, "asymmetry": 0.11, "Vzz_axis": "towards a neighbouring Si", "isotope": "17O", "quadrupole_coupling_size_MHz": 5.61, "highest_NQR_line_MHz": 1.68}, "O2": {"Vzz_1e21_V_per_m2": 4.9, "asymmetry": 0.06, "Vzz_axis": "towards a neighbouring Si", "isotope": "17O", "quadrupole_coupling_size_MHz": 3.03, "highest_NQR_line_MHz": 0.91}, "O3": {"Vzz_1e21_V_per_m2": 5.44, "asymmetry": 0.16, "Vzz_axis": "towards a neighbouring Si", "isotope": "17O", "quadrupole_coupling_size_MHz": 3.37, "highest_NQR_line_MHz": 1.01}, "O4": {"Vzz_1e21_V_per_m2": 7.87, "asymmetry": 0.42, "Vzz_axis": "at 22° to its shortest bond (to Si)", "isotope": "17O", "quadrupole_coupling_size_MHz": 4.87, "highest_NQR_line_MHz": 1.41}, "O5": {"Vzz_1e21_V_per_m2": 4.67, "asymmetry": 0.43, "Vzz_axis": "towards a neighbouring Si", "isotope": "17O", "quadrupole_coupling_size_MHz": 2.89, "highest_NQR_line_MHz": 0.839}, "O6": {"Vzz_1e21_V_per_m2": 4.76, "asymmetry": 0.12, "Vzz_axis": "towards a neighbouring Si", "isotope": "17O", "quadrupole_coupling_size_MHz": 2.95, "highest_NQR_line_MHz": 0.881}, "O7": {"Vzz_1e21_V_per_m2": 4.5, "asymmetry": 0.04, "Vzz_axis": "towards a neighbouring Si", "isotope": "17O", "quadrupole_coupling_size_MHz": 2.78, "highest_NQR_line_MHz": 0.835}, "O8": {"Vzz_1e21_V_per_m2": 4.73, "asymmetry": 0.14, "Vzz_axis": "towards a neighbouring Si", "isotope": "17O", "quadrupole_coupling_size_MHz": 2.93, "highest_NQR_line_MHz": 0.876}, "O9": {"Vzz_1e21_V_per_m2": 5.28, "asymmetry": 0.54, "Vzz_axis": "towards a neighbouring Si", "isotope": "17O", "quadrupole_coupling_size_MHz": 3.27, "highest_NQR_line_MHz": 0.932}, "O10": {"Vzz_1e21_V_per_m2": 4.42, "asymmetry": 0.12, "Vzz_axis": "towards a neighbouring Si", "isotope": "17O", "quadrupole_coupling_size_MHz": 2.74, "highest_NQR_line_MHz": 0.818}}}, "ground_state": {"method": "r²SCAN", "program": "our DFT code", "energy_above_hull_meV_per_atom": 0, "magnetic_order_without_4f_moments": "none"}, "notes_on_the_results": {"notes": ["In 10²¹ V/m², Vzz comes out as +20.2 (asymmetry 0.60) at Ho1 and +16.1 (asymmetry 0.21) at Ho2. That isn't given as a value, since the 4f electrons are frozen as a round shell, which leaves out their own gradient.", "By Löwdin's projections, O1's p orbital along the axis of Vzz holds 1.60 electrons, and the two across it 1.82 each on average; O3's p orbital along the axis of Vzz holds 1.62 electrons, and the two across it 1.75 each on average; O4's p orbital along the axis of Vzz holds 1.59 electrons, and the two across it 1.80 each on average. These counts move charge from anions to cations, so they compare only between sites with like neighbours, and to about 0.03 electron. In our tests such counts followed large changes of a gradient, but not always those of about 10%.", "Where the asymmetry is near 1, Vzz's sign and axis say little."]}, "run_times": {"this_property": ["Our DFT code, r²SCAN single point with electric field gradients (54 atoms, 60 k-points): 34 s on 16 vCPUs (AMD EPYC).", "Our DFT code, r²SCAN single point (54 atoms, 60 k-points): 64 s on 16 vCPUs (AMD EPYC).", "Together these used 26 vCPU-minutes."]}}